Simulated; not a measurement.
{"formula": "Nd3Cu3Sb4", "space_group": "I-43d", "property": "electric field gradients and quadrupole couplings", "method": {"name": "r²SCAN", "program": "our DFT code", "known_error": "In our tests on 74 crystals, 83 quadrupole couplings of various elements lay typically 10% from the measured ones, and within 25% four times in five, though small ones can be far off."}, "notes": ["The gradients are for atoms at rest. Vzz is the tensor's principal value of largest size. A coupling is the size of eQVzz/h, for the isotope's tabulated quadrupole moment Q (Stone, IAEA, INDC(NDS)-0833, 2021).", "Spin–orbit coupling is left out, which can move the gradients at and beside Sb. In our tests it moved some heavy elements' by next to nothing, and Bi's in Bi₂Se₃ by over half.", "Any hyperfine field from the 4f moments of Nd is left out.", "The remaining notes are on the crystal's structure and ground state.", "Nd is calculated as trivalent, with its 4f electrons held in the core, so their moment and levels are left out. Its PAW file is pslibrary's, regenerated with an added f projector that was set by agreement with VASP.", "The ground state's values with spin–orbit coupling are our DFT code's without it, plus the changes that VASP finds in r²SCAN, since our DFT code can't add it with our PAW files that hold 4f electrons in the core."], "caution": "The crystal's structure or ground state is in some doubt; see the notes after the results.", "values": {"sites": {"Nd": {"Vzz_1e21_V_per_m2": null}, "Cu": {"Vzz_1e21_V_per_m2": -0.149, "asymmetry": 0.0, "Vzz_axis": "along ⟨100⟩", "isotope": "63Cu", "quadrupole_coupling_size_MHz": 0.793, "highest_NQR_line_MHz": 0.397}, "Sb": {"Vzz_1e21_V_per_m2": -17.7, "asymmetry": 0.0, "isotope": "121Sb", "quadrupole_coupling_size_MHz": 233, "highest_NQR_line_MHz": 69.8}}}, "structure": {"cell": {"a": 9.748}, "sites": [["Nd", "12a", 0.375, 0, 0.25], ["Cu", "12b", 0.875, 0, 0.25], ["Sb", "16c", 0.0784, 0.0784, 0.0784]], "relaxed_in": "r²SCAN", "starting_structure": "a calculated one from the Materials Project"}, "ground_state": {"method": "r²SCAN", "program": "our DFT code", "energy_above_hull_meV_per_atom": 0, "magnetic_order_without_4f_moments": "none"}, "notes_on_the_results": {"notes": ["In 10²¹ V/m², Vzz comes out as +5.66 (asymmetry 0.00) at Nd. That isn't given as a value, since the 4f electrons are frozen as a round shell, which leaves out their own gradient.", "Among the atoms of Cu, Vzz lies along 3 different directions.", "By Löwdin's projections, Cu's d orbitals hold 9.73 electrons, and dxy + dx²−y² − (dxz + dyz)/2 − dz² is +0.01, with z along the axis of Vzz. These counts move charge from anions to cations, so they compare only between sites with like neighbours, and to about 0.03 electron. A positive imbalance makes Vzz more positive, but uneven p orbitals, which aren't counted, often outweigh it.", "The remaining notes are on the crystal's structure and ground state.", "The ground state's band edges weren't searched for again with spin–orbit coupling, so its gap with that may be too wide.", "Without spin–orbit coupling, a narrow gap in r²SCAN of a compound of Sb, Te, Hg or Tl can be too wide as well as too narrow."]}, "run_times": {"this_property": ["Our DFT code, r²SCAN single point with electric field gradients (20 atoms, 5×5×5 k-mesh): 44 s on 4 vCPUs (AMD EPYC).", "Our DFT code, r²SCAN single point (20 atoms, 5×5×5 k-mesh): 65 s on 4 vCPUs (AMD EPYC).", "Together these used 7.3 vCPU-minutes."]}}